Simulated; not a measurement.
{"formula": "LiSrNiF6", "space_group": "P-31c", "property": "magnetic ground state among collinear orders", "method": {"name": "r²SCAN+U (U = 2.4 eV on Ni)", "program": "dft", "known_error": "On oxides and halides with a U in our tests, it told rightly whether a magnet has a net moment or is an antiferromagnet in 158 of 184, missed measured ordered moments by 0.3 μB on average, and gave an order to 10 of 11 that really have none. Its competing phases and elements may have used one too. Put on one zero, their energies agreed within 0.13 meV per atom in nine of ten, but about one magnetic run in fifty ended in another state."}, "notes": ["The moments are spins alone, and a site's is that within a sphere whose radius is about 0.4 of its atom's shortest bond.", "In our tests on five chlorides and bromides, the gap in r²SCAN with a U was up to 1.5 eV too narrow. We have tested no fluoride, whose gap may be several eV too narrow."], "caution": "Some of these results are doubtful; see the notes after them.", "structure": {"cell": {"a": 5.15, "c": 10.383}, "sites": [["Li", "2c", "1/3", "2/3", 0.25], ["Sr", "2b", 0, 0, 0], ["Ni", "2d", "2/3", "1/3", 0.25], ["F", "12i", 0.0171, 0.3755, 0.6466]], "relaxed_in": "r²SCAN+U (U = 2.4 eV on Ni)", "starting_structure": "a calculated one from the Materials Project"}, "values": {"magnetic_order": "antiferromagnetic", "kind_of_order_is_decided_in_this_method": false, "net_moment_μB_per_formula_unit": 0.0, "site_moments_μB": {"Ni": [2.24, -2.24], "F": [0.11, -0.11]}, "list_of_orders": [{"order": "the ground state's order (spins opposed in none of the Ni–Ni pairs at 5.15 Å and all at 5.98 Å)", "energy_meV_per_magnetic_atom": -0.3}, {"order": "spins opposed in 2/3 of the Ni–Ni pairs at 5.15 Å and 1/3 at 5.98 Å", "energy_meV_per_magnetic_atom": -0.1}, {"order": "spins opposed in none of the Ni–Ni pairs at 5.15 Å and half at 5.98 Å", "energy_meV_per_magnetic_atom": -0.1}, {"order": "spins opposed in 2/3 of the Ni–Ni pairs at 5.15 Å and half at 5.98 Å", "energy_meV_per_magnetic_atom": 0.0}, {"order": "parallel spins", "energy_meV_per_magnetic_atom": 0}]}, "ground_state": {"method": "r²SCAN+U", "program": "dft", "energy_above_hull_meV_per_atom": 27}, "notes_on_the_results": {"notes": ["A like structure relaxes to a lower minimum, which may have another magnetic order, so the kind of order isn't decided.", "By their coarse meshes of k-points, the list's energies can be several meV off.", "The lowest orders that were compared lie within 1 meV per magnetic atom of each other, so in this method the crystal would order only below about 10 K, if at all, unless other pairs of spins couple more strongly.", "Another structure of this formula, one from the Materials Project in space group Cc, which starts out like the crystal and relaxes to a lower minimum that is 2% smaller in volume, lies 12 meV per atom below the crystal.", "The magnetic order is undecided, since the lowest states are too close to rank with confidence. One of them has a net moment of 3.0 μB per formula unit, and the values are for another. Spins are parallel out to 5.15 Å, and opposed in all of the Ni–Ni pairs at 5.98 Å and in all at 7.89 Å. The spins form alternating (001) layers, 5.2 Å apart.", "This is the lowest state found from seven collinear starts. The list's distances and energies, per Ni, are from rougher runs with fewer k-points, on the structure relaxed from parallel spins. With the full k-points, and relaxed only where that promised a gain, this state lies 0.3 meV per Ni below parallel spins. Relaxing this order promised next to no gain, so its structure is the one to which the parallel start relaxed. The gap depends on the order: in r²SCAN+U and on the same k-points, another state, with a net moment of 3.0 μB per formula unit, has a gap that is 0.07 eV narrower. The list leaves out further states, from +0.1 up.", "The electrons with a U may settle in several states, and this is the lowest that a search found in this cell."]}}